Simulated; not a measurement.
{"what": "The passage of one Li atom through monolayer h-BN with no defect, at 6% biaxial tension.", "series": ["Metals through monolayer h-BN with no defect, at 6% biaxial tension (the metal changes)", "Li through monolayer h-BN with no defect, under biaxial tension (the strain changes)"], "method": "Plane-wave PAW DFT in our DFT code, with a smooth cutoff about 510 eV, Gaussian smearing of 0.01 eV, a dipole correction and a search for lower electronic states at each minimum and top. Structures, and every value that names no other method, are from r²SCAN+rVV10 on Γ alone, at its own lattice constant. The values of HSE06+rVV10, rev-vdW-DF2, RPBE are single points at those structures, and not their own minima or saddles. HSE06's rVV10 has our DFT code's own fitted damping. RPBE has no dispersion. The periodic cell is neutral, with one guest, and the sheet free-standing, with no substrate, metal film or field. Energies are static, with no zero-point or thermal terms, and with collinear spin and no spin–orbit coupling.", "search": "The learned potential PET-MAD-S 1.6 proposed the structures: it dropped the atom on up to ten spots of each face (or of one, where they're alike) and put it at 16 random places in the sheet, all within 2.3 Å of the cell's middle, and relaxed 6 ways through, of which 1 had its minima relaxed in DFT. The minima and tops given here were then relaxed in r²SCAN+rVV10, with every atom free and the cell fixed, the tops by a climbing elastic band. The atom was also dropped on any of the usual sites that those lacked in r²SCAN+rVV10 itself. The path is the lowest over all those hops, which may be joined through copies by symmetry. Hops that looked far lower than the highest weren't climbed. No path was tried on which the atom stays behind in place of one of the sheet's, so a lower route may exist.", "lab_check": "The barriers are unchecked, as we found no measured one for a metal's passage through a known opening. Against related measurements, mostly on supported sheets or bulk crystals, r²SCAN+rVV10 missed two of our marks. Taking a top under the free atom's energy plus 0.3 eV as passable, it gave 4 of 5 reported outcomes (3 of them inferred with DFT's help), but not the only one that was blocked, Au at bilayer silica. For K on graphene it gave a binding 46% (0.46 eV) stronger, and a height just over 7% lower, than those on graphite, against marks of 25% and 7%. It met our marks on 6 bond lengths in graphene's holes (1.2% off on average; 4 are EXAFS fits of N-doped carbon powders) and on adatoms' sites and magnetism (5 of 6 right, but not Co's site).", "known_errors": "The search can miss a lower path or minimum. A second one, with other random starts and twice the effort, moved 5 of 58 random cases' barriers by over 0.1 eV: one down by 0.4 eV (53%), and four up by 8 to 14%. Another learned potential led DFT to a barrier over 0.1 eV lower in 2 of 27 (by 4 to 5%), and to such a deeper minimum in 1 of 28 (by 7% of its binding). Cells about twice as large moved 10 barriers by 0.05 eV on average (1.5% of their mean, but 45% of the smallest), and their binding energies by up to 7%, though the cases that depend most on the k-mesh weren't among them. In 4 cases VASP, on the same structures, differed by up to 0.02 eV in the barrier (at most 8%) and up to 0.13 eV in the binding energy (29% of that one).", "definitions": "A minimum counts if the guest has pulled none of the sheet's atoms from its place, or else only where no other was found. A landing is the lowest such one that an atom dropped from that side relaxed into, which can lie within the sheet, or at which the proposed paths stopped at over 0.5 Å from the middle on that side, if the way from there has the same top. A barrier is the path's top over that landing, so it leaves out the energy to get away again afterwards. The binding energy is the free atom's and the empty sheet's, less that of the deepest minimum that counts, which needn't lie on the path. A height is over the sheet's middle plane, as that lies about the atom. The solid metal is bcc Li.", "empty_sheet": {"cell": "B36N36", "unstrained_lattice_constant_A": 2.499, "faces_are_alike": true, "widest_straight_channel_radius_to_the_nuclei_A": 1.53, "buckling_A": 0.0, "cell_moment_muB": {"r²SCAN+rVV10": 0.0, "HSE06+rVV10": 0.0, "rev-vdW-DF2": 0.0, "RPBE": 0.0}, "highest_filled_and_lowest_empty_level_from_the_upper_vacuum_eV": {"r²SCAN+rVV10": [-6.24, -1.36], "HSE06+rVV10": [-6.78, -1.17]}}, "free_atom_moment_muB": {"r²SCAN+rVV10": 1.0, "HSE06+rVV10": 1.0, "rev-vdW-DF2": 1.0, "RPBE": 1.0}, "energies": {"barrier_from_above_eV": {"r²SCAN+rVV10": 3.89, "HSE06+rVV10": 3.96, "rev-vdW-DF2": 4.18, "RPBE": 4.32}, "binding_energy_eV": {"r²SCAN+rVV10": 0.17, "HSE06+rVV10": 0.16, "rev-vdW-DF2": 0.2, "RPBE": -0.04}, "top_over_the_free_atom_eV": {"r²SCAN+rVV10": 3.72, "HSE06+rVV10": 3.8, "rev-vdW-DF2": 3.99, "RPBE": 4.36}, "deepest_minimum_over_the_solid_metal_eV": {"r²SCAN+rVV10": 1.45}, "top_over_the_solid_metal_eV": {"r²SCAN+rVV10": 5.34}}, "agreement": {"barrier_from_above": "The 4 functionals span 0.43 eV (11% of r²SCAN+rVV10's value), and agree on the sign.", "binding_energy": "The 4 functionals span 0.24 eV (141% of r²SCAN+rVV10's value), and differ in sign.", "top_over_the_free_atom": "The 4 functionals span 0.64 eV (17% of r²SCAN+rVV10's value), and agree on the sign."}, "rates": {"about": "log₁₀ of the passages a second of an atom at the upper landing, by Arrhenius's law with an assumed, and not calculated, attempt frequency of 10¹³ per second. It leaves out getting away on the far side, and the atom's leaving by easier ways.", "at_100_C": {"r²SCAN+rVV10": -39.5, "HSE06+rVV10": -40.5, "rev-vdW-DF2": -43.5, "RPBE": -45.3, "spread_in_decades": 5.8}, "at_400_C": {"r²SCAN+rVV10": -16.1, "HSE06+rVV10": -16.6, "rev-vdW-DF2": -18.3, "RPBE": -19.3, "spread_in_decades": 3.2}}, "landing_from_above": {"height_A": 2.41, "nearest_neighbours_A": {"N": [2.37]}, "guest_hirshfeld_moment_muB": 0.73, "guest_bader_charge_e": 0.2, "largest_move_of_a_sheet_atom_A": 0.06, "cell_moment_muB": {"r²SCAN+rVV10": 1.0, "HSE06+rVV10": 1.0, "rev-vdW-DF2": 1.0, "RPBE": 1.0}, "highest_filled_and_lowest_empty_level_from_the_upper_vacuum_eV": {"r²SCAN+rVV10": [-2.87, -1.98], "HSE06+rVV10": [-3.02, -1.8]}}, "top_of_the_path": {"height_A": 0.0, "nearest_neighbours_A": {"N": [1.69, 1.75, 1.79], "B": [1.83, 1.88, 1.89]}, "guest_hirshfeld_moment_muB": 0.07, "guest_bader_charge_e": 0.83, "sheet_bonds_opened": ["B–N from 1.53 to 2.07 Å", "B–N from 1.53 to 2.59 Å"], "largest_move_of_a_sheet_atom_A": 0.71, "cell_moment_muB": {"r²SCAN+rVV10": 1.0, "HSE06+rVV10": 1.0, "rev-vdW-DF2": 1.0, "RPBE": 1.0}, "highest_filled_and_lowest_empty_level_from_the_upper_vacuum_eV": {"r²SCAN+rVV10": [-4.02, -1.69], "HSE06+rVV10": [-4.49, -1.47]}, "energy_of_bending_the_sheet_alone_eV": 5.27}, "path": {"about": "From above to below, in r²SCAN+rVV10. Energies count from the landing from above, and the images' include the smearing's entropy.", "steps": [{"minimum_eV": 0.0, "height_A": 2.41, "nearest_neighbours_A": {"N": [2.37]}}, {"hop": "climbed", "top_eV": 3.89, "images_height_A": [2.41, 3.27, 2.29, 1.21, 0.0, -0.98, -1.82, -2.63, -2.41], "images_eV": [0.0, 0.02, 0.07, 1.18, 3.89, 2.08, 0.18, 0.05, 0.0], "images_cell_moment_muB": [1.0, 1.0, 1.0, 1.0, 1.0, 1.0, 1.0, 1.0, 1.0]}, {"minimum_eV": 0.0, "height_A": -2.41, "nearest_neighbours_A": {"N": [2.37]}}]}, "structures": {"about": "Cartesian positions in Å, from r²SCAN+rVV10, of the guest and of 24 of the sheet's atoms about its way.", "cell": [[15.896, 0.0, 0.0], [-7.948, 13.767, 0.0], [0.0, 0.0, 14.0]], "empty": ["B 0.00 1.53 0.00", "N 1.32 0.76 0.00", "B -1.32 3.82 0.00", "N 0.00 3.06 0.00", "B 2.65 -3.06 0.00", "B 1.32 -0.76 0.00", "N 2.65 -1.53 0.00", "B 2.65 1.53 0.00", "N 3.97 0.76 0.00", "B 1.32 3.82 0.00", "N 2.65 3.06 0.00", "B 3.97 -0.76 0.00", "N -3.97 0.76 0.00", "B -2.65 -3.06 0.00", "N -1.32 -3.82 0.00", "B -3.97 -0.76 0.00", "N -2.65 -1.53 0.00", "B -2.65 1.53 0.00", "N -1.32 0.76 0.00", "N -2.65 3.06 0.00", "B 0.00 -3.06 0.00", "N 1.32 -3.82 0.00", "B -1.32 -0.76 0.00", "N 0.00 -1.53 0.00"], "landing_from_above": ["Li 0.00 -1.52 2.43", "B 0.00 1.53 0.00", "N 1.33 0.77 0.00", "B -1.33 3.82 0.00", "N 0.00 3.06 0.00", "B 2.65 -3.06 0.00", "B 1.34 -0.76 0.01", "N 2.65 -1.53 0.00", "B 2.66 1.53 0.00", "N 3.98 0.77 0.00", "B 1.33 3.82 0.00", "N 2.65 3.06 0.00", "B 3.98 -0.76 0.00", "N -3.98 0.77 0.00", "B -2.65 -3.06 0.00", "N -1.32 -3.83 0.00", "B -3.98 -0.76 0.00", "N -2.65 -1.53 0.00", "B -2.66 1.53 0.00", "N -1.33 0.77 0.00", "N -2.65 3.06 0.00", "B 0.00 -3.08 0.01", "N 1.32 -3.83 0.00", "B -1.34 -0.76 0.01", "N 0.00 -1.53 0.06"], "top_of_the_path": ["Li -0.07 -0.19 -0.02", "B 0.01 1.69 -0.07", "N 1.31 0.89 0.01", "B -1.36 3.88 -0.02", "N -0.02 3.15 -0.03", "B 2.76 -3.19 0.04", "B 1.53 -1.16 0.19", "N 2.85 -1.66 0.08", "B 2.63 1.57 0.01", "N 3.97 0.76 0.02", "B 1.34 3.88 -0.01", "N 2.65 3.10 0.00", "B 4.06 -0.79 0.03", "N -4.07 0.81 -0.01", "B -2.66 -3.05 -0.05", "N -1.30 -3.83 0.01", "B -4.11 -0.73 -0.02", "N -2.83 -1.49 -0.13", "B -2.76 1.63 -0.03", "N -1.48 0.89 -0.14", "N -2.70 3.13 0.00", "B 0.12 -3.19 0.12", "N 1.43 -3.96 0.03", "B -1.79 -0.58 -0.51", "N 0.33 -1.80 0.32"]}, "run_times": ["relaxation with r²SCAN+rVV10 in our DFT code (2 atoms): 4 s on 8 vCPUs (AMD EPYC).", "starting structures, relaxed by the learned potential PET-MAD-S 1.6 (72 atoms): 60 s on 4 vCPUs (AMD EPYC).", "r²SCAN+rVV10 relaxations in our DFT code, with searches for lower electronic states, 7 runs (72 to 73 atoms): 38 to 182 s each on 16 vCPUs (AMD EPYC, Intel Xeon).", "a search for resting places and paths, by the learned potential PET-MAD-S 1.6 (73 atoms): 265 s on 8 vCPUs (AMD EPYC).", "r²SCAN+rVV10 climbing elastic band in our DFT code, with a search for lower electronic states at its top (73 atoms): 870 s on 16 vCPUs (AMD EPYC).", "single points in our DFT code, with searches for lower electronic states, by r²SCAN+rVV10, rev-vdW-DF2, RPBE, 4 runs (1 to 73 atoms): 37 to 299 s each on 16 vCPUs (AMD EPYC, Intel Xeon).", "HSE06+rVV10 single point in our DFT code, started from r²SCAN+rVV10's, with searches for lower electronic states, 3 runs (1 to 73 atoms): 12 to 22 s each on one H100.", "single points in our DFT code, with searches for lower electronic states, by r²SCAN+rVV10 (72 atoms): 51 s on 16 vCPUs (Intel Xeon).", "HSE06+rVV10 single point in our DFT code, started from r²SCAN+rVV10's, with searches for lower electronic states (72 atoms): 25 s on one H200.", "r²SCAN+rVV10 relaxation of the solid metal in our DFT code (1 atoms): 8 s on 8 vCPUs (AMD EPYC)."]}